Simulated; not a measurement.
{"formula": "K3Cr(CN)6", "space_group": "P2_1/c", "property": "relaxed structure and formation energy", "method": {"name": "r²SCAN", "program": "dft", "known_error": "On compounds other than oxides and halides in our tests, it missed measured formation enthalpies by 0.06 eV per atom and volumes by 1.6% on average. Its competing phases and elements may have used any of our builds. Put on one zero, their energies agreed within 0.13 meV per atom in nine of ten, but about one magnetic run in fifty ended in another state."}, "notes": ["The hull is built from a list of measured and predicted phases of these elements, in the same method. Most of those were relaxed by a learned potential and then loosely by DFT, which in a few left the potential's cell as it was.", "In our tests the cohesive energies of 22 transition metals missed by 0.4 eV per atom on average, and a compound carries its elements' errors in proportion.", "A label such as K1 counts that element's sites, in the structure's order.", "r²SCAN can choose the wrong magnetic order, or give one to a crystal that really has none."], "caution": "Some of these results are doubtful; see the notes after them.", "values": {"formation_energy_eV_per_atom": -0.232, "energy_above_hull_meV_per_atom": 158, "cohesive_energy_eV_per_atom": 5.26, "band_gap_eV": 2.87, "gap_is_direct": false, "least_direct_gap_eV": 4.04, "density_g_per_cm3": 1.77, "volume_Å3_per_atom": 19.07, "magnetic_order": "ferromagnetic", "kind_of_order_is_decided_in_this_method": false, "net_moment_μB_per_formula_unit": 3.0, "dimensions_of_bonding": 3, "is_polar": false, "nearest_neighbours_Å": {"C–N": 1.16, "Cr–C": 2.05, "K–N": 2.78}, "neighbours": {"K1": "6 N at 2.78 to 3.07 Å and 4 C at 3.10 to 3.17 Å [2 more C at 3.54 to 3.58 Å]", "K2 and K3": "7 N at 2.86 to 3.30 Å and 3 C at 3.32 to 3.34 Å [2 more C at 3.45 to 3.54 Å]", "Cr": "6 C (5 at 2.05 and 1 at 2.06 Å) [CrC₆ octahedron]", "C1, C3, C4 and C6": "1 N at 1.16 Å, 1 Cr at 2.05 to 2.06 Å (N–C–Cr 176 to 178°) and 2 K at 3.10 to 3.34 Å", "C2 and C5": "1 N at 1.16 Å and 1 Cr at 2.05 Å (N–C–Cr 176 to 180°)", "N1 and N6": "1 C at 1.16 Å and 4 K at 2.86 to 3.30 Å", "N2, N3, N4 and N5": "1 C at 1.16 Å and 3 K at 2.78 to 3.22 Å"}, "lowest_mixture_of_other_formulas": [{"formula": "KC2N3", "space_group": "P2_1/c", "share_of_atoms": 0.375, "formation_energy_eV_per_atom": -0.256, "structure_is_from": "the Materials Project"}, {"formula": "K2CN2", "space_group": "C2/m", "share_of_atoms": 0.312, "formation_energy_eV_per_atom": -0.598, "structure_is_from": "the Materials Project"}, {"formula": "C", "share_of_atoms": 0.188}, {"formula": "CrN", "space_group": "Fm-3m", "share_of_atoms": 0.125, "formation_energy_eV_per_atom": -0.862, "structure_is_from": "the Materials Project"}], "energy_above_that_mixture_meV_per_atom": 158}, "measured": ["Measured at 4 K, in space group P-1: a = 8.450 Å, b = 10.576 Å, c = 13.557 Å, α = 90.00°, β = 90.00° and γ = 90.00° (Figgis et al., Acta Crystallographica B 37, 504, 1981; COD 2106310). The relaxed volume is 0.7% larger. The relaxed crystal is more symmetric than the measured one: its cell's shape differs by strains of up to 0.3%, and its atoms are displaced by up to 0.09 Å.", "Measured: density 1.71 g/cm³.", "Measured on K3CrC6N6 (P-1): volume 18.93 Å³/atom (diffraction)."], "structure": {"cell": {"a": 8.455, "b": 13.637, "c": 13.535, "beta": 128.56}, "sites": [["K", "4e", 0.107, 0.2394, 0.4799], ["K", "4e", 0.1458, 0.0025, 0.7717], ["K", "4e", 0.3341, 0.5009, 0.7101], ["Cr", "4e", 0.3951, 0.7434, 0.019], ["C", "4e", 0.167, 0.6599, 0.4639], ["C", "4e", 0.22, 0.6815, 0.8422], ["C", "4e", 0.2859, 0.6491, 0.0817], ["C", "4e", 0.373, 0.1473, 0.4188], ["C", "4e", 0.4344, 0.1893, 0.8082], ["C", "4e", 0.4868, 0.1562, 0.033], ["N", "4e", 0.0392, 0.6055, 0.4365], ["N", "4e", 0.1202, 0.6461, 0.7421], ["N", "4e", 0.2261, 0.6001, 0.1225], ["N", "4e", 0.2363, 0.0954, 0.3796], ["N", "4e", 0.3414, 0.146, 0.7134], ["N", "4e", 0.4156, 0.0979, 0.0577]], "relaxed_in": "r²SCAN", "before_relaxation": {"source": "a measured one from the Crystallography Open Database", "space_group": "P-1", "cell": {"a": 8.45, "b": 10.576, "c": 13.557, "alpha": 90, "beta": 90, "gamma": 90}, "sites": [["K", "2i", 0.1231, 0.2127, 0.002], ["K", "2i", 0.1243, 0.7313, 0.4965], ["K", "2i", 0.1294, 0.9812, 0.7377], ["K", "2i", 0.3743, 0.7736, 0.9981], ["K", "2i", 0.3753, 0.5195, 0.2397], ["K", "2i", 0.3756, 0.29, 0.5009], ["Cr", "2i", 0.1272, 0.4806, 0.756], ["Cr", "2i", 0.3795, 0.015, 0.2576], ["C", "2i", 0.0478, 0.467, 0.345], ["C", "2i", 0.0488, 0.5785, 0.1449], ["C", "2i", 0.1216, 0.6607, 0.817], ["C", "2i", 0.1273, 0.307, 0.6908], ["C", "2i", 0.2021, 0.959, 0.1588], ["C", "2i", 0.2045, 0.0777, 0.3537], ["C", "2i", 0.2972, 0.4187, 0.8534], ["C", "2i", 0.2988, 0.5349, 0.6587], ["C", "2i", 0.3753, 0.1928, 0.1889], ["C", "2i", 0.3794, 0.8387, 0.3209], ["C", "2i", 0.451, 0.0365, 0.8448], ["C", "2i", 0.4523, 0.9207, 0.6452], ["N", "2i", 0.1003, 0.1179, 0.4047], ["N", "2i", 0.1009, 0.9314, 0.1063], ["N", "2i", 0.1199, 0.7605, 0.8539], ["N", "2i", 0.1246, 0.2122, 0.6467], ["N", "2i", 0.1431, 0.4412, 0.4042], ["N", "2i", 0.1441, 0.6171, 0.0908], ["N", "2i", 0.3538, 0.8805, 0.5952], ["N", "2i", 0.3552, 0.0615, 0.9028], ["N", "2i", 0.3685, 0.2864, 0.1461], ["N", "2i", 0.3768, 0.7378, 0.3541], ["N", "2i", 0.395, 0.3769, 0.9007], ["N", "2i", 0.3996, 0.5643, 0.6029]]}}, "notes_on_the_results": {"notes": ["DFT reaches this structure both by itself and after a learned potential has taken the relaxation's first steps. No distortion of lower symmetry was looked for, except any that an order of spins or orbitals brings, so the crystal may be unstable against one.", "Another state ties with parallel spins, which are shown by convention.", "The lowest orders that were compared lie within 1 meV per magnetic atom of each other, so in this method the crystal would order only below about 10 K, if at all, unless other pairs of spins couple more strongly.", "The crystal's relaxation began in space group P-1 with 64 atoms in the primitive cell, and ended within 0.03 Å of the higher symmetry of space group P2_1/c.", "The formation energy is relative to bcc K, antiferromagnetic bcc Cr, graphite and N₂ molecules.", "Another structure of this formula, one from the Materials Project in space group Pbcn, lies 1 meV per atom above the crystal, which counts as a tie, and has nearly the same volume.", "The relaxed crystal is itself among the listed phases, one from the Materials Project, and the Materials Project or the COD lists a sample in its space group.", "The magnetic order is undecided, since the lowest states are too close to rank with confidence.", "The band gap runs from the top of the valence bands at Γ in the majority spin to the bottom of the conduction bands at Γ in the other. The least direct gap within one spin lies at Γ.", "Without a U, the gap in r²SCAN of a compound with moments on an open d shell can be several times too narrow."]}, "run_times": {"relaxation_and_ground_state": ["The learned potential PET-OMat, first guess at the structure, which DFT may not use (64 atoms): 22 s on 4 vCPUs (AMD EPYC).", "r²SCAN single point, 21 runs: from 12 s (64 atoms, 12 k-points, spin-polarised, light settings) to 1.7 min (128 atoms, 6 k-points, spin-polarised, light settings) on 16 vCPUs, summing to 18 min.", "r²SCAN relaxation, 7 runs (spin-polarised): from 32 s (64 atoms, 36 k-points, 2 steps) to 6.1 min (128 atoms, 8 k-points, 8 steps) on 16 vCPUs, summing to 15 min.", "r²SCAN single point with band energies, 2 runs (64 atoms, 36 k-points, spin-polarised): 71 s (bands at 47 k-points) and 93 s (bands at 7 k-points) on 16 vCPUs.", "Together these used 9.6 vCPU-hours."]}}